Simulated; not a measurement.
{"formula": "Ni4Pt4Cu", "space_group": "I4/mmm", "property": "electric field gradients and quadrupole couplings", "method": {"name": "r²SCAN", "program": "our DFT code", "known_error": "These runs use our DFT code's usual PAW data, as the ground state did."}, "notes": ["The gradients are for atoms at rest. Vzz is the tensor's principal value of largest size. A coupling is the size of eQVzz/h, for the isotope's tabulated quadrupole moment Q (Stone, IAEA, INDC(NDS)-0833, 2021).", "Spin–orbit coupling is left out, which can move the gradients at and beside Pt. In our tests it moved some heavy elements' by next to nothing, and Bi's in Bi₂Se₃ by over half.", "We haven't compared a gradient at Pt with measurement, so the known error doesn't cover it.", "The gradients are those of the magnetic state, whose order, uneven filling of the orbitals or slight distortion can give a site a gradient or an asymmetry that the structure's symmetry forbids. Where it makes a site's atoms differ, the largest is given. An NQR line leaves out the hyperfine field of that order, which would split it.", "The remaining notes are on the crystal's structure and ground state.", "r²SCAN can give a metal moments that are too large, or that the real one lacks, and can choose the wrong order."], "caution": "Some of these results are doubtful; see the notes after them.", "values": {"sites": {"Ni": {"Vzz_1e21_V_per_m2": -3.42, "asymmetry": 0.01, "isotope": "61Ni", "quadrupole_coupling_size_MHz": 13.4, "highest_NQR_line_MHz": 6.71}, "Pt": {"Vzz_1e21_V_per_m2": -4.82, "asymmetry": 0.98}, "Cu": {"Vzz_1e21_V_per_m2": -1.59, "asymmetry": 0.0, "isotope": "63Cu", "quadrupole_coupling_size_MHz": 8.45, "highest_NQR_line_MHz": 4.22}}}, "structure": {"cell": {"a": 7.97, "c": 3.706}, "sites": [["Ni", "8i", 0.3433, 0, 0], ["Pt", "8h", 0.3323, 0.3323, 0], ["Cu", "2a", 0, 0, 0]], "relaxed_in": "r²SCAN", "starting_structure": "a calculated one from the Alexandria database"}, "ground_state": {"method": "r²SCAN", "program": "our DFT code", "energy_above_hull_meV_per_atom": 79, "magnetic_order": "ferromagnetic"}, "notes_on_the_results": {"notes": ["By Löwdin's projections in our DFT code, Pt's d orbitals hold 9.05 electrons, and dxy + dx²−y² − (dxz + dyz)/2 − dz² is +0.05, with z along the axis of Vzz. These counts move charge from anions to cations, so they compare only between sites with like neighbours, and to about 0.03 electron. A positive imbalance makes Vzz more positive, but uneven p orbitals, which aren't counted, often outweigh it.", "The gradient at Pt is what is left of large parts that cancel.", "The gradient at Ni is less sure than the known error says. In our repeats of gradients over 0.3 × 10²¹ V/m² that passed our other checks, our DFT code's and VASP's sizes differed by over a quarter at 17 of 48 sites of Ni, against 4% of the sites of most other elements.", "At Ni and Cu, a coarser mesh of k-points may change the gradient by up to a quarter, or by 0.04 × 10²¹ V/m² where it is small.", "Where the asymmetry is near 1, Vzz's sign and axis say little."]}, "run_times": {"this_property": ["Our DFT code, r²SCAN single point with electric field gradients (9 atoms, 3,993 k-points, spin-polarised): 1.8 min on 16 vCPUs (Intel Xeon).", "Our DFT code, r²SCAN single point with electric field gradients on a coarser k-mesh as a check (9 atoms, 1,536 k-points, spin-polarised): 6.2 min on 4 vCPUs (Intel Xeon).", "Our DFT code, r²SCAN single point (9 atoms, 1,296 k-points, spin-polarised): 56 s on 16 vCPUs (AMD EPYC).", "Together these used 69 vCPU-minutes."]}}